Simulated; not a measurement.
{"series": "Loss of a proton from Ru(III) with n × imidazole, at a net charge of +3", "what_changes": "the number of ligands, n", "about": "These values are gathered from the members' own records, and the series may have further members that aren't given here. A pair of members is compared in the methods that have both. The methods disagree on it if two put it in opposite orders, each by more than any stated margin, and it's otherwise too close to tell if one is within that margin. Signs are counted likewise. A percentage is null where the mean size is within the margin. Agreement between methods doesn't show that they're right.", "quantities": [{"quantity": "pKa, with 12 outer waters", "methods_and_checks": ["Single points in def2-TZVPD and SMD water, with any CCSD(T) in a local approximation (DLPNO) and near its basis limit, on B3LYP-D4's structures and vibrations of the lowest forms that a learned potential proposed, at 25 °C. Any CCSD(T) has ωB97M-V's outer waters. All methods share their arrangements, which scatter by about 6 kJ/mol a solute, so small differences between members may be chance. Against 183 pKa values of complexes and oxoacids that were measured, or follow from measured constants, ωB97M-V's values with 12 outer waters were 1.6 powers of ten off on average (26% of their mean size), with a mean error of −0.3. The other methods' average misses were: PBE0-D3(BJ) 2.2, r²SCAN-D4 2.6, CCSD(T) 2.1 (on 81). Between like-charged cases that differ only in the ion or the ligand, the 1548 changes were off by 55% of their measured mean size, and 90% of the 1221 of a power of ten or more had the right sign. Within one oxidation state, the 563 changes were off by 80% of their measured mean size, and 85% of the 362 of a power of ten or more had the right sign. The check of ωB97M-V, whose marks were 2 powers of ten, 50% and 85%, was missed. "], "members": [{"member": "n = 1", "note": "[Ru(C₃H₄N₂)(H₂O)₅]³⁺ ⇌ [Ru(C₃H₄N₂)(OH)(H₂O)₄]²⁺ + H⁺.", "ωB97M-V": -2.8, "PBE0-D3(BJ)": -4.3, "r²SCAN-D4": -5.7}, {"member": "n = 2", "note": "[Ru(C₃H₄N₂)₂(H₂O)₄]³⁺ ⇌ [Ru(C₃H₄N₂)₂(OH)(H₂O)₃]²⁺ + H⁺.", "ωB97M-V": 0.9, "PBE0-D3(BJ)": -1.2, "r²SCAN-D4": -1.5}], "agreement": {"margin": 0.5, "all methods": {"on_each_member's_sign": {"agree": 1, "disagree": 1}, "on_each_pair's_order": {"agree": 1, "disagree": 0}}, "PBE0-D3(BJ) against ωB97M-V": {"on_each_member's_sign": {"agree": 1, "disagree": 1}, "on_each_pair's_order": {"agree": 1, "disagree": 0}, "mean_difference": -1.8, "mean_absolute_difference_as_percent_of_the_mean_size": 97.3, "mean_absolute_difference_in_changes_between_members_as_percent_of_their_mean_size": 16.2}, "r²SCAN-D4 against ωB97M-V": {"on_each_member's_sign": {"agree": 1, "disagree": 1}, "on_each_pair's_order": {"agree": 1, "disagree": 0}, "mean_difference": -2.65, "mean_absolute_difference_as_percent_of_the_mean_size": 143.2, "mean_absolute_difference_in_changes_between_members_as_percent_of_their_mean_size": 13.5}}}, {"quantity": "pKa, with no outer waters", "methods_and_checks": ["Single points in def2-TZVPD and SMD water, with any CCSD(T) in a local approximation (DLPNO) and near its basis limit, on B3LYP-D4's structures and vibrations of the lowest forms that a learned potential proposed, at 25 °C. Each species' form was chosen by ωB97M-V, allowing for outer waters, and so needn't be its lowest without them, or in another method. Against 184 pKa values of complexes and oxoacids that were measured, or follow from measured constants, ωB97M-V's values with no outer waters were 3.7 powers of ten off on average (61% of their mean size), with a mean error of −1.6. The other methods' average misses were: PBE0-D3(BJ) 3.7, r²SCAN-D4 3.6, LC-ωPBE-D3(BJ) 3.8, CCSD(T) 4.3 (on 98). Between like-charged cases that differ only in the ion or the ligand, the 1583 changes were off by 91% of their measured mean size, and 87% of the 1256 of a power of ten or more had the right sign. Within one oxidation state, the 564 changes were off by 118% of their measured mean size, and 85% of the 363 of a power of ten or more had the right sign. The check of ωB97M-V, whose marks were 2 powers of ten, 50% and 85%, was missed. "], "members": [{"member": "n = 1", "note": "[Ru(C₃H₄N₂)(H₂O)₅]³⁺ ⇌ [Ru(C₃H₄N₂)(OH)(H₂O)₄]²⁺ + H⁺.", "ωB97M-V": -6.6, "PBE0-D3(BJ)": -4.9, "r²SCAN-D4": -7.2, "LC-ωPBE-D3(BJ)": -3.8}, {"member": "n = 2", "note": "[Ru(C₃H₄N₂)₂(H₂O)₄]³⁺ ⇌ [Ru(C₃H₄N₂)₂(OH)(H₂O)₃]²⁺ + H⁺.", "PBE0-D3(BJ)": -3.9, "r²SCAN-D4": -6.3, "LC-ωPBE-D3(BJ)": -2.9}]}]}